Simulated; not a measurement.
{"formula": "MgZn7Se8", "space_group": "F-43m", "property": "a dopant's or impurity's charge states, levels and formation energy", "of": {"defect": "Er on Zn's site", "site": ["Zn", "4b", 0.5, 0.5, 0.5]}, "series": ["Guests on Zn's site in MgZn7Se8 (F-43m)", "Er on Zn's site in different crystals"], "results": {"r²SCAN": {"method": {"name": "r²SCAN supercell at one k-point, searched from several starting structures in PBEsol, corrected for its size, and set against HSE06's band edges, with the energies of the states that are stable or nearly so from a larger supercell of 128 atoms, with the 4f electrons of Er held in the core, as many as Er³⁺ has", "program": "VASP 6.6.1 for the supercells and the alignment of the band edges, and our DFT code for the host's permittivities, gap in HSE06 and competing phases, with our own scripts for the search, the relaxations and the size correction", "known_error": "As it's run here, 16 levels of single donors were 0.12 eV from measured ones on average, or 39% of their mean depth. It gave no value for 4 more, which may be the harder ones. The tests of the method as it's run here weren't blind: the calculation, and our rules for which values count, were refined after results on those cases had been seen, though nothing was fitted to them. With earlier builds and no larger supercell, a blind test missed our pass mark on 20 donors, whose depths were 0.15 eV from measured ones on average (75% of the mean depth). Any level at which the 4f shell of Er gains or loses an electron is missing, and so is any charge that needs one. Formation energies were checked only for 8 interstitial 3d metals in Si, and were 0.43 eV (16%) from measured ones on average, and mostly too low.", "formation_energies": "They are VASP's, all raised by 0.09 eV, which is our DFT code's difference from it on single points at a charge of +1, each with its own elements. That is because VASP's PAW files here are lighter."}, "values": {"host_band_gap_in_HSE06_eV": 2.5, "stable_charges": [1, 0], "transition_levels": [{"charges": "+1/0", "rests_on": "a hydrogen-like model with r²SCAN's band mass", "above_valence_band_eV": 2.47, "below_conduction_band_eV": 0.02, "kind": "shallow donor"}], "formation_energy_with_fermi_level_at_valence_band_top_eV": {"+1": -0.41, "0": 2.06, "-1": 5.18}, "formation_energy_with_fermi_level_in_mid_gap_eV": 0.84, "growth_for_these_energies": {"favours_the_defect": "most", "chemical_potentials_from_elements_at_0_K_eV": {"Er": -2.82, "Zn": 0.0}, "in_equilibrium_with": ["the phases into which the crystal would decompose, in its place", "elemental Zn", "solid ZnSe from the Materials Project", "solid MgSe from the Materials Project", "solid Er₂MgSe₄ from the Materials Project"]}}, "bader_charges": {"method": "Bader's partition of r²SCAN's density in our DFT code, on VASP's structures and spins, in units of e. They are usually much smaller than formal charges.", "by_the_cell's_charge": {"+1": {"guest": 1.87, "atom_that_it_replaces": 0.84, "nearest_neighbours": [{"element": "Se", "count": 4, "mean_charge": -0.99, "in_the_perfect_crystal": -0.84}]}}}, "second_code": {"method": "Our DFT code repeated the stable states in r²SCAN as single points on VASP's structures and spins, with its own PAW files and its own energies of the elements. It then searched each for a lower electronic state, with the spin free and the atoms held. The structures, the band edges, any change in a larger supercell and any hydrogen-like estimate are taken from the first calculation, so those aren't checked.", "formation_energy_from_the_elements_in_mid_gap": {"VASP_eV": -2.08, "dft_eV": -1.99, "difference_as_percent": 4.4}, "search_by_charge": {"+1": "It found no state more than 0.05 eV lower."}}}, "HSE06": {"method": {"name": "HSE06 supercell at one k-point, with the atoms relaxed from where r²SCAN left them after a search in PBEsol, and corrected for its size, with r²SCAN's changes of energy in a larger supercell of 128 atoms, with the 4f electrons of Er held in the core, as many as Er³⁺ has", "program": "Our DFT code, after the semilocal runs in VASP 6.6.1, with our own scripts for the search, the relaxations and the size correction", "known_error": "As it's run here, 19 levels of single donors were 0.10 eV from measured ones on average, or 32% of their mean depth. It gave no value for 1 more, which may be the harder ones. The tests of the method as it's run here weren't blind: the calculation, and our rules for which values count, were refined after results on those cases had been seen, though nothing was fitted to them. With an earlier build of VASP, no larger supercell and the atoms held, a blind test missed our pass mark on 20 donors, whose depths were 0.13 eV from measured ones on average (59% of the mean depth). Any level at which the 4f shell of Er gains or loses an electron is missing, and so is any charge that needs one."}, "values": {"host_band_gap_eV": 2.5, "stable_charges": [1, 0], "transition_levels": [{"charges": "+1/0", "rests_on": "a hydrogen-like model with r²SCAN's band mass", "above_valence_band_eV": 2.47, "below_conduction_band_eV": 0.02, "kind": "shallow donor"}]}}, "DD-RSH-CAM": {"method": {"name": "DD-RSH-CAM supercell at one k-point, with the atoms relaxed from where r²SCAN left them after a search in PBEsol, and corrected for its size, with r²SCAN's changes of energy in a larger supercell of 128 atoms, with the 4f electrons of Er held in the core, as many as Er³⁺ has", "program": "Our DFT code, after the semilocal runs in VASP 6.6.1, with our own scripts for the search, the relaxations and the size correction", "known_error": "As it's run here, 20 levels of single donors were 0.15 eV from measured ones on average, or 50% of their mean depth, and mostly too deep. The tests of the method as it's run here weren't blind: the calculation, and our rules for which values count, were refined after results on those cases had been seen, though nothing was fitted to them. With an earlier build of VASP, no larger supercell and the atoms held, a blind test missed our pass mark on 17 donors, whose depths were 0.19 eV from measured ones on average (79% of the mean depth). Any level at which the 4f shell of Er gains or loses an electron is missing, and so is any charge that needs one."}, "values": {"host_band_gap_eV": 3.2, "stable_charges": [1, 0], "transition_levels": [{"charges": "+1/0", "rests_on": "a hydrogen-like model with r²SCAN's band mass", "above_valence_band_eV": 3.18, "below_conduction_band_eV": 0.02, "kind": "shallow donor"}]}}}, "agreement": "The functionals r²SCAN, HSE06 and DD-RSH-CAM agree that this defect can turn positive (a donor level), and that it is stable at a charge of +1 and 0. A level counts here however deep it is, and needn't dope the crystal. The one level that can be compared is (+1/0): r²SCAN, HSE06 and DD-RSH-CAM make it shallow by the same hydrogen-like model, and differ by under 1% of the gap. These results aren't independent: the hybrids start from r²SCAN's structures and spins, or from each other's, and try no other charge, and r²SCAN takes HSE06's band edges.", "formation_energy_from_the_elements_in_mid_gap": {"about": "The guest comes from its element at 0 K, and any atom that it replaces returns to its own, so no compound limits their chemical potentials. The Fermi level is in the middle of HSE06's gap, and each method has its own lowest charge there. The elements have r²SCAN's structures and magnetic orders in each method, but for weak moments and moves worth under 0.05 eV, and any change that r²SCAN found in a larger supercell is added in each. Unless it's noted otherwise, the r²SCAN and rev-vdW-DF2 values are VASP's, shifted by our DFT code's difference from it on single points in r²SCAN. The HSE06 value comes from the same code and supercells as its levels, with no dispersion forces. The rev-vdW-DF2 value comes from single points in VASP on r²SCAN's structures and spins, at each charge within 0.5 eV of the lowest in r²SCAN. HSE06's and rev-vdW-DF2's formation energies haven't been checked against measurements. The 4f electrons of Er are held in the core, in the metal too, which may move all these values alike by some tenths of an eV.", "r²SCAN": {"program": "VASP, shifted towards our DFT code", "charge": 1, "energy_eV": -1.99}, "HSE06": {"program": "our DFT code", "charge": 1, "energy_eV": -1.82, "by_charge_with_fermi_level_at_valence_band_top_eV": {"+1": -3.07}}, "rev-vdW-DF2": {"program": "VASP, shifted towards our DFT code", "charge": 1, "energy_eV": -1.58}, "agreement": {"on_the_sign": "they agree", "spread_eV": 0.41, "spread_as_percent_of_the_mean_size": 23}}, "explaining_quantities": {"about": "These are for the first supercell, and the charges that came out stable, except those whose energy is only an estimate. Each functional relaxes from the last one's structure, and stops once it's predicted to gain under 8 meV more (16 in r²SCAN, after its first step), so distances may be a few hundredths of an Å off its own minimum, or still the last one's. One k-point can split bonds that should be equal, by as much as 6% for a soft centre in a narrow gap, and so a splitting of that size doesn't show a real distortion. A guest's move off its site may be false too. Orbitals are Kohn–Sham ones at the supercell's one k-point, which misses the band edges, and count from that functional's own valence-band top with no correction for the cell's charge, so they aren't transition levels. The nearest atoms needn't all be bonded.", "host_band_edges_on_r²SCAN's_structure_with_the_mean_potentials_aligned": {"r²SCAN": {"valence_band_top_eV": 0.0, "conduction_band_bottom_eV": 1.95}, "HSE06": {"valence_band_top_eV": -0.34, "conduction_band_bottom_eV": 2.16}}, "host_static_permittivity_in_r²SCAN_principal_values": [9.2, 9.2, 9.2], "r²SCAN": {"moments_and_shares": "within VASP's atomic spheres", "nearest_atoms_of_the_replaced_atom_Å": {"Se": [2.47, 2.47, 2.47, 2.47]}, "by_charge": {"+1": {"no_atom_moved_in_this_functional": true, "nearest_atoms_Å": {"Se": [2.68, 2.68, 2.68, 2.69]}, "guest_off_its_site_Å": 0.04, "largest_move_of_a_host_atom_Å": 0.22, "the_cell's_moment_μB": 0, "highest_filled_orbital": {"eV": -0.21, "percent_on_the_guest": 1}, "lowest_empty_orbital": {"eV": 2.77, "percent_on_the_guest": 2}}}}, "HSE06": {"moments_and_shares": "Hirshfeld's and Voronoi's, in our DFT code", "nearest_atoms_of_the_replaced_atom_Å": {"Se": [2.47, 2.47, 2.47, 2.47]}, "by_charge": {"+1": {"no_atom_moved_in_this_functional": true, "nearest_atoms_Å": {"Se": [2.68, 2.68, 2.68, 2.69]}, "guest_off_its_site_Å": 0.04, "largest_move_of_a_host_atom_Å": 0.22, "the_cell's_moment_μB": 0, "highest_filled_orbital": {"eV": -0.23, "percent_on_the_guest": 1}, "lowest_empty_orbital": {"eV": 3.33, "percent_on_the_guest": 2}}}}, "DD-RSH-CAM": {"moments_and_shares": "Hirshfeld's and Voronoi's, in our DFT code", "nearest_atoms_of_the_replaced_atom_Å": {"Se": [2.47, 2.47, 2.47, 2.47]}, "by_charge": {"+1": {"no_atom_moved_in_this_functional": true, "nearest_atoms_Å": {"Se": [2.68, 2.68, 2.68, 2.69]}, "guest_off_its_site_Å": 0.04, "largest_move_of_a_host_atom_Å": 0.22, "the_cell's_moment_μB": 0, "highest_filled_orbital": {"eV": -0.24, "percent_on_the_guest": 1}, "lowest_empty_orbital": {"eV": 4.01, "percent_on_the_guest": 3}}}}}, "structure": {"host": {"relaxed_in": "r²SCAN", "relaxed_by": "our DFT code", "cell": {"a": 11.404}, "sites": [["Mg", "4a", 0, 0, 0], ["Zn", "4b", 0.5, 0.5, 0.5], ["Zn", "24g", 0.0001, 0.25, 0.25], ["Se", "16e", 0.128, 0.128, 0.128], ["Se", "16e", 0.6251, 0.6251, 0.6251]], "starting_structure": "an ordered model of a disordered alloy, made by putting other elements into a structure from the Materials Project or the Crystallography Open Database and relaxing it with the learned potential PET-OMat"}, "defect_in_r²SCAN": {"supercell_vectors_Å": [[0.0, 11.404, 0.0], [-11.404, 0.0, 0.0], [0.0, 0.0, 11.404]], "the_16_nearest_atoms_from_the_guest_by_charge_Å": {"+1": [["Se", 1.53, 1.53, 1.59], ["Se", -1.59, 1.53, -1.53], ["Se", 1.53, -1.58, -1.53], ["Se", -1.55, -1.56, 1.55], ["Zn", 2.89, 2.89, 0.0], ["Zn", 0.0, 2.89, -2.89], ["Zn", 2.89, 0.0, -2.89], ["Zn", -0.06, -2.94, -2.89], ["Zn", -0.06, 2.89, 2.94], ["Zn", -2.94, -0.06, -2.89], ["Zn", 2.89, -2.94, 0.06], ["Zn", -2.94, 2.89, 0.06], ["Zn", 2.89, -0.06, 2.95], ["Zn", -2.94, 0.0, 2.93], ["Zn", 0.0, -2.93, 2.94], ["Zn", -2.93, -2.94, 0.0]]}}}, "notes": {"on all the methods": ["Charges from +1 to −1 were calculated, in a supercell of 64 atoms whose images lie 11.4 Å apart. There, at one mean-value k-point, away from Γ, VASP relaxed 27 defect structures with PBEsol, and then, with r²SCAN, the best at each charge that the defect held. A relaxation stops, often at its first step in the second functional, once it is predicted to gain under 4 meV more in the first or 8 meV in the second (16 after its first step), and that gain is counted. One that runs out of steps may have up to 50 meV left. The size correction (after Kumagai and Oba) uses a static permittivity of 9.2. Of the structures in PBEsol, 4 began from random distortions on the reported site, at a charge of +1. Where PBEsol left other forms near the best there, the lowest few were relaxed in r²SCAN too. Last, two in PBEsol began from the best structure of a nearby charge. That stage found no clearly lower state that is counted. Each of two sites of Zn had its own search through the charges. The numbers here are for the site Zn1, on which the defect costs least in r²SCAN, to within 0.05 eV, at a charge of +1.", "At a charge of +1, it has 4 Se at 2.68 Å, where Zn had 4 Se at 2.47 Å.", "The 4f electrons of Er are held in the core, so any band edge, level or trapping that they would bring is left out. At a charge of −1 the extra electrons spread widely from each of the search's usual starting structures that settled in PBEsol, whose conduction band lies too low. So three distorted starting structures were relaxed again at a k-point where that band lies 0.82 eV higher. The lowest structure that kept those electrons localised was relaxed in r²SCAN at the usual k-point, and kept them there too.", "The levels on the other site are only for information, and are from r²SCAN's energies in the first supercell, counted from HSE06's valence-band top. On Zn2 it costs 0.07 eV more in mid-gap, and has (+1/0) shallow, about 0.023 eV from the conduction-band bottom by a hydrogen-like model.", "Only the nearest neighbours are listed, so longer bonds may be left out.", "An element's sites are numbered in the order in which the structure lists them.", "Every value leaves out spin–orbit coupling, which in r²SCAN narrows the host's gap by 0.12 eV (6%).", "The host was relaxed with its symmetry kept. On a coarser k-mesh that both codes took, VASP's gap with the supercell's PAW files differs from our DFT code's in HSE06 by −0.019 eV (−0.7%), and in DD-RSH-CAM by −0.023 eV (−0.7%).", "DD-RSH-CAM's share of exact exchange comes from the electronic permittivity in r²SCAN, and wasn't made self-consistent. Fitted to the screening in the random-phase approximation on r²SCAN's bands, its inverse range is 1.22 Å⁻¹.", "The search can still miss a lower structure. In 91 settled defects of a random sample, twelve further random starting structures at each charge that they held lowered the least energy at some Fermi level by over 0.1 eV in 11, in r²SCAN's first supercell. The median of those falls was 0.4 eV (17% of the gap), and the largest 1.9 eV. Counting unstable charges too, 27 of 424 states fell by over 0.1 eV. This record's values include no such further random structures.", "To scale any error here, 0.1 eV is 4% of this crystal's gap in HSE06. The tests and other runs of ours that the methods' notes cite mostly used earlier builds of the programs."], "on r²SCAN": ["Aligned by the mean electrostatic potential, HSE06's valence-band top lies 0.34 eV below r²SCAN's, and its conduction-band bottom 0.20 eV above r²SCAN's, whose gap is 1.95 eV with the supercell's settings. Unless it is said below, a deep level stays put while those edges move, so its depth changes by that edge's shift.", "With r²SCAN, VASP also relaxed the states that are stable or nearly so in a larger supercell, of 128 atoms whose images lie 16.1 Å apart, and corrected them likewise. That changed their energies by 0.00 eV at +1. The results include those changes, while the structures are the first cell's. Any other charge takes the change of the nearest one that was repeated. Counting from the valence-band top, the first cell alone gave (+1/0) shallow, about 0.023 eV from the conduction-band bottom by a hydrogen-like model.", "The level (+1/0) is shallow: no deeper state of its electron was found by a search that began in PBEsol, and a hydrogen-like model with a calculated band mass of 0.14 free-electron masses binds it by roughly 0.023 eV. No negative state was found to be stable in the gap (though the crossing (+1/−1) lies only 0.30 eV inside the conduction band).", "At a charge of −1 it or the atoms near it can rearrange, but the best such structure that was found misses being stable by 0.62 eV where it comes nearest: it has 4 Se at 2.68 to 2.81 Å and 2 Zn at 2.95 to 3.12 Å, where Zn had 4 Se at 2.47 Å, and one Zn atom has moved 1.1 Å towards the defect's site.", "These energies put the crystal 8 meV per atom above its competing phases of other formulas, which is within the functional's error, so it is taken as level with them, which narrows the chemical potentials' range or fixes them.", "With the Fermi level less than 0.41 eV above the valence-band top its energy is below zero, so it would form until it had pushed the Fermi level back.", "HSE06 often makes so wide a gap too narrow, by a few tenths of an eV or, in the widest, by over 2 eV, so levels may lie further from one edge or both than is given, and one just inside the true gap may be missed. The edges' error also passes into the formation energies of charged states, and of those with a shallow or localised carrier.", "The chemical potentials rest on energies at 0 K in r²SCAN, by our DFT code, of the elements, the host and any competing phases, each relaxed within its symmetry and searched for lower magnetic states in small cells. Those phases were picked from lists of known and predicted crystals by earlier calculations and learned potentials' estimates, so one may have been missed. Unmeasured cells that seem to be only the host with a little of the guest weren't counted.", "In our DFT code's runs too the 4f electrons of Er were held in the core, which can put a potential that is counted from the metal some tenths of an eV off."], "on HSE06": ["Our DFT code then relaxed the perfect cell and three of the defect's structures in HSE06, on the same lattice. The perfect cell's atoms hardly moved. The valence-band top and the gap of 2.50 eV are HSE06's by our DFT code for the crystal's own cell, whose atoms were relaxed likewise, but on a k-mesh and with its symmetry kept. That hardly changed the gap.", "At each structure's end our DFT code searched for a lower electronic state, with the net spin free. The atoms were held in that search, so it can miss a state that is lower only once they have moved. For the states that count it found none more than 0.03 eV lower.", "With r²SCAN, VASP also relaxed the states that are stable or nearly so in a larger supercell, of 128 atoms whose images lie 16.1 Å apart, and corrected them likewise. That changed their energies by 0.00 eV at +1. HSE06 wasn't run in that cell, and its energies at those charges are given the same changes. Any other charge takes the change of the nearest one that was repeated.", "As the Fermi level rises through the gap, the defect's charge goes from +1 to 0. (+1/0) is shallow: no deeper state of its electron was found, and a hydrogen-like model with a calculated band mass of 0.14 free-electron masses binds it by roughly 0.023 eV. No negative state was found to be stable in the gap (though the crossing (+1/−1) lies only 0.41 eV inside the conduction band).", "Counting from the valence-band top, the study from r²SCAN's energies, in the same gap, has (+1/0) shallow, about 0.023 eV from the conduction-band bottom by a hydrogen-like model.", "In HSE06 some of the charge is in a band at a charge of 0, so that state is left out.", "The defect's own relaxation in HSE06 gained 0.00 eV at +1 and 0.02 eV at −1.", "These further numbers aren't settled. A state at a charge of 0 isn't counted, since some of the charge is in a band. If it is counted, then by HSE06's own states, at +1, 0 and −1, (+1/0) lies 0.62 eV inside the conduction band. The energy of so spread an electron depends on the cell. At its one k-point, the perfect crystal's lowest empty level lies 0.86 eV above the conduction-band bottom, and the electron gains up to 0.09 eV by exchange with itself.", "A shallow level's depth isn't the hybrid's own, since the model takes the mass and permittivity that the study in r²SCAN used. HSE06 often makes so wide a gap too narrow, by a few tenths of an eV or, in the widest, by over 2 eV, so levels may lie further from one edge or both than is given, and one just inside the true gap may be missed."], "on DD-RSH-CAM": ["Our DFT code then relaxed the perfect cell and three of the defect's structures in DD-RSH-CAM, on the same lattice. The perfect cell's atoms moved by up to 0.01 Å, which gained 0.02 eV, and the defect's structures were given the same moves beforehand. The valence-band top and the gap of 3.20 eV are DD-RSH-CAM's by our DFT code for the crystal's own cell, whose atoms were relaxed likewise, but on a k-mesh and with its symmetry kept. That hardly changed the gap. DD-RSH-CAM's share of exact exchange falls from 100% at short range to 16% at long range, which is the inverse of the crystal's electronic permittivity, and is half way between at 0.4 Å.", "At each structure's end our DFT code searched for a lower electronic state, with the net spin free. The atoms were held in that search, so it can miss a state that is lower only once they have moved. For the states that count it found none more than 0.03 eV lower.", "With r²SCAN, VASP also relaxed the states that are stable or nearly so in a larger supercell, of 128 atoms whose images lie 16.1 Å apart, and corrected them likewise. That changed their energies by 0.00 eV at +1. DD-RSH-CAM wasn't run in that cell, and its energies at those charges are given the same changes. Any other charge takes the change of the nearest one that was repeated.", "As the Fermi level rises through the gap, the defect's charge goes from +1 to 0. (+1/0) is shallow: no deeper state of its electron was found, and a hydrogen-like model with a calculated band mass of 0.14 free-electron masses binds it by roughly 0.023 eV. No negative state was found to be stable in the gap (though the crossing (+1/−1) lies only 0.15 eV inside the conduction band).", "Counting from the valence-band top, the study from r²SCAN's energies, in HSE06's gap of 2.5 eV, has (+1/0) shallow, about 0.023 eV from the conduction-band bottom by a hydrogen-like model.", "At a charge of −1 it can rearrange, but the best such structure that was found misses being stable by 0.33 eV where it comes nearest: it has 4 Se at 2.68 to 2.82 Å and 2 Zn at 3.00 to 3.13 Å, where Zn had 4 Se at 2.47 Å, and 2 Zn atoms have moved 0.8 to 1.1 Å towards the defect's site.", "In DD-RSH-CAM some of the charge is in a band at a charge of 0, so that state is left out.", "The defect's own relaxation in DD-RSH-CAM gained 0.00 eV at +1 and 0.06 eV at −1.", "These further numbers aren't settled. A state at a charge of 0 isn't counted, since some of the charge is in a band. If it is counted, then by DD-RSH-CAM's own states, at +1, 0 and −1, (+1/0) lies 0.42 eV inside the conduction band. The energy of so spread an electron depends on the cell. At its one k-point, the perfect crystal's lowest empty level lies 0.85 eV above the conduction-band bottom, and the electron gains up to 0.26 eV by exchange with itself.", "A shallow level's depth isn't the hybrid's own, since the model takes the mass and permittivity that the study in r²SCAN used."]}, "run_times": ["HSE06 single point, with a search for lower states, in our DFT code (64 atoms): 631 s on 8 vCPUs (Intel Xeon).", "HSE06 relaxation, with a search for lower states, in our DFT code, 4 runs (64 atoms): 334 to 1,682 s each on 8 vCPUs (AMD EPYC, Intel Xeon).", "HSE06 band edges of the host in our DFT code, 2 runs (16 atoms): 43 to 107 s each on 16 vCPUs (AMD EPYC, Intel Xeon).", "HSE06 relaxation of the host's own cell in our DFT code (16 atoms): 105 s on 8 vCPUs (Intel Xeon).", "DD-RSH-CAM single point, with a search for lower states, in our DFT code (64 atoms): 526 s on 8 vCPUs (AMD EPYC).", "DD-RSH-CAM relaxation, with a search for lower states, in our DFT code, 4 runs (64 atoms): 620 to 1,472 s each on 8 vCPUs (AMD EPYC, Intel Xeon).", "DD-RSH-CAM band edges of the host in our DFT code, 2 runs (16 atoms): 77 to 197 s each on 16 vCPUs (AMD EPYC, Intel Xeon).", "DD-RSH-CAM relaxation of the host's own cell in our DFT code (16 atoms): 224 s on 8 vCPUs (Intel Xeon).", "HSE06 single point of a reference in our DFT code, 2 runs (2 atoms): 21 to 30 s each on 8 vCPUs (AMD EPYC).", "r²SCAN single point, with a search for lower states, in our DFT code, 2 runs (64 atoms): 201 to 223 s each on 8 vCPUs (Intel Xeon).", "r²SCAN single point of a reference in our DFT code, 2 runs (2 atoms): 5 to 8 s each on 8 vCPUs (AMD EPYC)."]}